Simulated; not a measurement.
{"formula": "C5H7ClN2NiO4", "space_group": "Pna2_1", "property": "electric field gradients and quadrupole couplings", "method": {"name": "r²SCAN+rVV10", "program": "our DFT code", "known_error": "In our tests on 74 crystals, none a known magnet or with a U, 83 quadrupole couplings lay typically 10% from the measured ones, but small ones can be far off, and in four salts with nearly degenerate d orbitals Fe's Mössbauer splittings were mostly 1.6 to 3 times too large."}, "notes": ["The gradients are for atoms at rest. Vzz is the tensor's principal value of largest size. A coupling is the size of eQVzz/h, for the isotope's tabulated quadrupole moment Q (Stone, IAEA, INDC(NDS)-0833, 2021). A site's number counts its element's sites in the structure's order.", "The gradient at Ni is less sure than the known error says. In our repeats of gradients over 0.3 × 10²¹ V/m² that passed our other checks, our DFT code's and VASP's sizes differed by over a quarter at 17 of 48 sites of Ni and 12 of 44 of Ir, against 4% of all others.", "The gradients are those of the magnetic state, whose order, uneven filling of the orbitals or slight distortion can give a site a gradient or an asymmetry that the structure's symmetry forbids. Where it makes a site's atoms differ, the largest is given. An NQR line leaves out the hyperfine field of that order, which would split it.", "Our tests had no ²H, and no ¹⁴N in a molecule. Where water or a CH₃, NH₃ or NH₄ group turns, a measured coupling is an average, and can be far smaller.", "The remaining notes are on the crystal's structure and ground state.", "Without a U, the gap in r²SCAN+rVV10 of a compound with moments on an open d shell can be several times too narrow.", "r²SCAN+rVV10 can choose the wrong magnetic order, or give one to a crystal that really has none."], "caution": "Some of these results are doubtful; see the notes after them.", "structure": {"cell": {"a": 10.628, "b": 11.567, "c": 6.827}, "sites": [["Ni", "4a", 0.2187, 0.1897, -0.0009], ["C", "4a", 0.0645, 0.8244, 0.4447], ["C", "4a", 0.1235, 0.3914, 0.7592], ["C", "4a", 0.1406, 0.4979, 0.6701], ["C", "4a", 0.1508, 0.9956, 0.256], ["C", "4a", 0.1682, 0.8895, 0.345], ["O", "4a", 0.0434, 0.1324, 0.9364], ["O", "4a", 0.0954, 0.731, 0.526], ["O", "4a", 0.0956, 0.7184, 1.0032], ["O", "4a", 0.2337, 0.5902, 0.2494], ["N", "4a", 0.2194, 0.3374, 0.8438], ["N", "4a", 0.2463, 0.0485, 0.1662], ["H", "4a", 0.0215, 0.7105, 0.9203], ["H", "4a", 0.033, 0.3489, 0.7605], ["H", "4a", 0.0597, 0.0371, 0.2548], ["H", "4a", 0.0639, 0.5436, 0.6002], ["H", "4a", 0.1612, 0.7512, 0.9197], ["H", "4a", 0.176, 0.6259, 0.1541], ["H", "4a", 0.214, 0.5081, 0.2587], ["Cl", "4a", 0.1679, 0.3132, 0.2809]], "relaxed_in": "r²SCAN+rVV10", "starting_structure": "a measured one from the Crystallography Open Database"}, "values": {"sites": {"Ni": {"Vzz_1e21_V_per_m2": 6.78, "asymmetry": 0.68, "isotope": "61Ni", "quadrupole_coupling_size_MHz": 26.6, "highest_NQR_line_MHz": 14.3}, "C1": {"Vzz_1e21_V_per_m2": 3.27, "asymmetry": 0.21}, "C2": {"Vzz_1e21_V_per_m2": 3.13, "asymmetry": 0.86}, "C3": {"Vzz_1e21_V_per_m2": 3.32, "asymmetry": 0.83}, "C4": {"Vzz_1e21_V_per_m2": 3.37, "asymmetry": 0.8}, "C5": {"Vzz_1e21_V_per_m2": 2.46, "asymmetry": 0.86}, "O1": {"Vzz_1e21_V_per_m2": -11.9, "asymmetry": 0.7, "isotope": "17O", "quadrupole_coupling_size_MHz": 7.37, "highest_NQR_line_MHz": 2.05}, "O2": {"Vzz_1e21_V_per_m2": -10.7, "asymmetry": 0.77, "isotope": "17O", "quadrupole_coupling_size_MHz": 6.63, "highest_NQR_line_MHz": 1.82}, "O3": {"Vzz_1e21_V_per_m2": -14.1, "asymmetry": 0.77, "isotope": "17O", "quadrupole_coupling_size_MHz": 8.72, "highest_NQR_line_MHz": 2.39}, "O4": {"Vzz_1e21_V_per_m2": -14.4, "asymmetry": 0.68, "isotope": "17O", "quadrupole_coupling_size_MHz": 8.93, "highest_NQR_line_MHz": 2.49}, "N1": {"Vzz_1e21_V_per_m2": -7.63, "asymmetry": 0.43, "isotope": "14N", "quadrupole_coupling_size_MHz": 3.77, "highest_NQR_line_MHz": 3.24}, "N2": {"Vzz_1e21_V_per_m2": -7.63, "asymmetry": 0.39, "isotope": "14N", "quadrupole_coupling_size_MHz": 3.77, "highest_NQR_line_MHz": 3.2}, "H1": {"Vzz_1e21_V_per_m2": 3.79, "asymmetry": 0.12, "isotope": "2H", "quadrupole_coupling_size_MHz": 0.262, "highest_NQR_line_MHz": 0.204}, "H2": {"Vzz_1e21_V_per_m2": 2.79, "asymmetry": 0.09, "isotope": "2H", "quadrupole_coupling_size_MHz": 0.193, "highest_NQR_line_MHz": 0.149}, "H3": {"Vzz_1e21_V_per_m2": 2.82, "asymmetry": 0.05, "isotope": "2H", "quadrupole_coupling_size_MHz": 0.195, "highest_NQR_line_MHz": 0.149}, "H4": {"Vzz_1e21_V_per_m2": 2.75, "asymmetry": 0.07, "isotope": "2H", "quadrupole_coupling_size_MHz": 0.19, "highest_NQR_line_MHz": 0.146}, "H5": {"Vzz_1e21_V_per_m2": 3.68, "asymmetry": 0.12, "isotope": "2H", "quadrupole_coupling_size_MHz": 0.254, "highest_NQR_line_MHz": 0.199}, "H6": {"Vzz_1e21_V_per_m2": 3.17, "asymmetry": 0.15, "isotope": "2H", "quadrupole_coupling_size_MHz": 0.219, "highest_NQR_line_MHz": 0.172}, "H7": {"Vzz_1e21_V_per_m2": 3.81, "asymmetry": 0.12, "isotope": "2H", "quadrupole_coupling_size_MHz": 0.264, "highest_NQR_line_MHz": 0.206}, "Cl": {"Vzz_1e21_V_per_m2": 6.76, "asymmetry": 0.21, "Vzz_axis": "at 84° to the line to its nearest atom, an H", "isotope": "35Cl", "quadrupole_coupling_size_MHz": 13.4, "highest_NQR_line_MHz": 6.72}}}, "ground_state": {"method": "r²SCAN+rVV10", "program": "our DFT code", "energy_above_hull_meV_per_atom": 172, "magnetic_order": "ferrimagnetic", "kind_of_order_is_decided_in_this_method": false}, "notes_on_the_results": {"notes": ["By Löwdin's projections, Cl's p orbital along the axis of Vzz holds 1.82 electrons, and the two across it 1.91 each on average. These counts move charge from anions to cations, so they compare only between sites with like neighbours, and to about 0.03 electron. In our tests an imbalance of under 0.2 electron followed the gradient poorly.", "Where the asymmetry is near 1, Vzz's sign and axis say little.", "The remaining notes are on the crystal's structure and ground state.", "The magnetic order is undecided, since the lowest states are too close to rank with confidence.", "The gap depends on the order: in r²SCAN+rVV10 and on the same k-points, another state, with opposed spins and no net moment, has a gap that is 0.09 eV wider."]}, "run_times": {"this_property": ["Our DFT code, r²SCAN+rVV10 single point with electric field gradients (80 atoms, 54 k-points, spin-polarised): 4.7 min on 16 vCPUs (AMD EPYC).", "Our DFT code, r²SCAN+rVV10 single point (80 atoms, 54 k-points, spin-polarised): 6.6 min on 16 vCPUs (AMD EPYC).", "Together these used 3.0 vCPU-hours."]}}